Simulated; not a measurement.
{"formula": "LiPuCl6", "space_group": "P-31m", "property": "refractive index and optical absorption", "method": {"name": "r²SCAN+rVV10 by independent particles, moved to HSE06's gap, without excitons, local fields, phonons or spin–orbit coupling", "program": "dft", "known_error": "We have no test on magnets, and in our tests on 54 other crystals with direct gaps over 1.2 eV, it missed the refractive index measured below the gap by 3% on average."}, "notes": ["Spin–orbit coupling, which is left out, splits a partly filled f shell, and may change the gap and this spectrum markedly.", "The onsets share the error of HSE06's gap. We have no test on such magnets, and in our tests on four magnetic dioxides of actinides HSE06 missed the measured gap by 0.3 eV on average.", "The remaining notes are on the crystal's structure and ground state.", "A partly filled 5f shell has several states in r²SCAN, and a calculation can end in one that is up to 0.1 eV per atom above the lowest, with another gap and another ranking of the magnetic orders.", "r²SCAN puts the filled 5f levels of plutonium too high and the empty ones too low, so the real gap may be much wider than r²SCAN's, as it was by 1.5 to 2 eV in our tests of three dioxides.", "r²SCAN+rVV10 can choose the wrong magnetic order, or give one to a crystal that really has none."], "caution": "Some of these results are doubtful; see the notes after them.", "structure": {"cell": {"a": 6.217, "c": 6.411}, "sites": [["Li", "1a", 0, 0, 0], ["Pu", "1b", 0, 0, 0.5], ["Cl", "6k", 0.3165, 0, 0.2555]], "relaxed_in": "r²SCAN+rVV10", "starting_structure": "a calculated one from the Alexandria database"}, "values": {"refractive_index_at_long_wavelengths": 1.97, "electronic_permittivity": 3.89, "refractive_index_at_589_nm": 2.2, "refractive_index_at_589_nm_by_polarisation": {"across c": 2.09, "along c": 2.4}, "birefringence_at_long_wavelengths": 0.123, "birefringence_at_589_nm": 0.314, "abbe_number": null, "onset_of_direct_absorption_at_1_per_μm_eV": 2.25, "onset_above_band_gap_eV": 0.21, "onset_of_direct_absorption_at_10_per_μm_eV": 2.96, "direct_absorption_at_589_nm_per_μm": 0, "efficiency_of_an_ideal_solar_cell_0.5_μm_thick_by_direct_absorption_percent": 15.9}, "ground_state": {"method": "r²SCAN+rVV10", "program": "dft", "energy_above_hull_meV_per_atom": 101, "magnetic_order": "antiferromagnetic", "kind_of_order_is_decided_in_this_method": false}, "notes_on_the_results": {"notes": ["Every transition is moved up by 1.10 eV, which makes the least direct gap 2.15 eV, as in HSE06. The band gap in HSE06 is 2.04 eV, and without phonons nothing is absorbed between the two.", "The transition across r²SCAN+rVV10's least direct gap is forbidden or nearly so: its Kane energy 2|p|²/m is under 0.01 eV. The first transition at that point whose mean Kane energy is 1 eV or more lies 2.80 eV higher.", "Some polarisation reaches 1 per μm at 2.24 eV, and at 2.46 eV all of them do, a spread of 0.22 eV. By axis, it is first reached at 2.46 eV across c and 2.24 eV along c.", "Up to 9 eV, the mean ε₂, smoothed by 0.1 eV, has peaks of 2.1 at 3.1 eV, 4.0 at 5.1 eV, 3.5 at 6.9 eV and 2.6 at 8.6 eV.", "The mean index rises by 0.0066 from 656 to 486 nm, for an Abbe number of 181.3, which doesn't count, since the crystal absorbs at or near those wavelengths.", "Sunlight (AM1.5G) offers 13.7 mA/cm² above the band gap of 2.04 eV, of which a film 500 nm thick on a mirror, with no reflection at its front, absorbs 10.0 by direct transitions. With only the radiative loss of a perfect absorber with that gap, a film's efficiency would be 15.9%. That is as uncertain as the absorption near the edge.", "The shift exceeds the gap that it corrects, so the strength of the absorption near the edge is uncertain. Where that absorption is strong, the index is uncertain too, even at long wavelengths. In a magnet one shift for all transitions is crude, and those within an ion's own shell, which colour many such crystals, are missing. Local fields would lower the index and the absorption most for light polarised perpendicular to its chains. With Pu, spin–orbit coupling could lower the edge by anything from almost nothing to about 1.2 eV, and no value from this spectrum is corrected for that. If p, d or f levels of Pu form a band edge, spin–orbit coupling mixes them, which can brighten a weak or forbidden transition, though not one that parity forbids, and can shrink the spread between polarisations. r²SCAN+rVV10 misplaces the f levels of Pu, so the transitions from or to them are unreliable.", "The order of its spins splits polarisations that the given structure makes alike, so the spread of the onsets is unsure, and the birefringence may owe something to that order.", "The remaining notes are on the crystal's structure and ground state.", "The ground state's moments on plutonium are the spins alone, without the orbital moments that spin–orbit coupling brings. The real moments on plutonium, and their order, may be quite different, or they may vanish.", "The magnetic order is undecided, since the lowest states are too close to rank with confidence.", "The gap depends on the order: in r²SCAN+rVV10 and on the same k-points, another state, with a net moment of 3.0 μB per formula unit, has a gap that is 0.11 eV narrower."]}, "run_times": {"this_property": ["HSE06 single point with band energies (16 atoms, 18 k-points, bands at 8 k-points, spin-polarised): 10 min on 16 vCPUs (Intel Xeon).", "PBEsol+U single point, 2 runs (16 atoms, 8 k-points, spin-polarised): 10 to 18 s each on 4 vCPUs (AMD EPYC).", "PBEsol+U search for the lowest filling of the orbitals (16 atoms, 8 k-points, spin-polarised, light settings): 3.0 min on 4 vCPUs (Intel Xeon).", "HSE06 single point (16 atoms, 18 k-points, spin-polarised): 11 min on 16 vCPUs (Intel Xeon).", "r²SCAN+rVV10 single point with independent-particle optics, 2 runs (16 atoms, 108 k-points, spin-polarised): 47 s (1 k-point for the optics, 49 empty bands) and 15 min (101 empty bands, k·p interpolation between the k-points) on 16 vCPUs (Intel Xeon).", "Together these used 10 vCPU-hours."]}}